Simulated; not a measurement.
{"series": "Ions by the loss of Br from SiHBrₙ, in the gas", "what_changes": "the number of Br ligands, n", "about": "These values are gathered from the members' own records, and the series may have further members that aren't given here. A pair of members is compared in the methods that have both. The methods disagree on it if two put it in opposite orders, each by more than any stated margin, and it's otherwise too close to tell if one is within that margin. Signs are counted likewise. A percentage is null where the mean size is within the margin. Agreement between methods doesn't show that they're right.", "quantities": [{"quantity": "the threshold at 0 K of dissociative attachment, with the electron on what is lost, in eV", "methods_and_checks": ["A threshold is the least energy that an electron has to bring for the parts at rest, with no barrier or resonance calculated, and a negative one means that the step gives out energy. Single points in PySCF, in a triple-zeta basis with diffuse functions (quadruple zeta for CCSD(T)), on ωB97X-D3(BJ) structures, with a shared spin–orbit shift and, unless the value is vertical, zero-point energy. A member may never have been made. Each ion has the lowest form that any start reached. Other isomers weren't searched for, and may lie lower. Thresholds of attachment aren't checked against measurements."], "members": [{"member": "e⁻ + SiHBr → SiH + Br⁻", "ωB97M-V": 0.52, "PBE0-D3(BJ)": 0.49, "r²SCAN-D4": 0.45, "B2GP-PLYP-D3(BJ)": 0.46, "CCSD(T)": 0.43}, {"member": "e⁻ + SiHBr2 → SiHBr + Br⁻", "ωB97M-V": -0.76, "PBE0-D3(BJ)": -0.42, "r²SCAN-D4": -0.33, "B2GP-PLYP-D3(BJ)": -0.55, "CCSD(T)": -0.7}, {"member": "e⁻ + SiHBr3 → SiHBr2 + Br⁻", "ωB97M-V": 0.63, "PBE0-D3(BJ)": 0.54, "r²SCAN-D4": 0.46, "B2GP-PLYP-D3(BJ)": 0.59, "CCSD(T)": 0.6}], "agreement": {"margin": 0.05, "all methods": {"on_each_member's_sign": {"agree": 3, "disagree": 0}, "on_each_pair's_order": {"agree": 2, "disagree": 0, "too_close_to_tell": 1}}, "PBE0-D3(BJ) against ωB97M-V": {"on_each_member's_sign": {"agree": 3, "disagree": 0}, "on_each_pair's_order": {"agree": 2, "disagree": 0, "too_close_to_tell": 1}, "mean_difference": 0.0733, "mean_absolute_difference_as_percent_of_the_mean_size": 24.1, "mean_absolute_difference_in_changes_between_members_as_percent_of_their_mean_size": 30.9}, "r²SCAN-D4 against ωB97M-V": {"on_each_member's_sign": {"agree": 3, "disagree": 0}, "on_each_pair's_order": {"agree": 2, "disagree": 0, "too_close_to_tell": 1}, "mean_difference": 0.0633, "mean_absolute_difference_as_percent_of_the_mean_size": 35.1, "mean_absolute_difference_in_changes_between_members_as_percent_of_their_mean_size": 43.2}, "B2GP-PLYP-D3(BJ) against ωB97M-V": {"on_each_member's_sign": {"agree": 3, "disagree": 0}, "on_each_pair's_order": {"agree": 3, "disagree": 0}, "mean_difference": 0.0367, "mean_absolute_difference_as_percent_of_the_mean_size": 16.2, "mean_absolute_difference_in_changes_between_members_as_percent_of_their_mean_size": 19.4}, "CCSD(T) against ωB97M-V": {"on_each_member's_sign": {"agree": 3, "disagree": 0}, "on_each_pair's_order": {"agree": 3, "disagree": 0}, "mean_difference": -0.02, "mean_absolute_difference_as_percent_of_the_mean_size": 9.4, "mean_absolute_difference_in_changes_between_members_as_percent_of_their_mean_size": 10.8}}}, {"quantity": "the threshold at 0 K of dissociative ionisation, in eV", "methods_and_checks": ["A threshold is the least energy that an electron has to bring for the parts at rest, with no barrier or resonance calculated, and a negative one means that the step gives out energy. Single points in PySCF, in a triple-zeta basis with diffuse functions (quadruple zeta for CCSD(T)), on ωB97X-D3(BJ) structures, with a shared spin–orbit shift and, unless the value is vertical, zero-point energy. A member may never have been made. Each ion has the lowest form that any start reached. Other isomers weren't searched for, and may lie lower. The check that follows covers only the members that are marked as within it. On 16 measured thresholds of dissociative ionisation (of halomethanes, three hydrides and three carbonyls), ωB97M-V is off by a mean of 0.25 eV (2.1%), which passes the limit of 3% that was set beforehand, as do its trends."], "members": [{"member": "e⁻ + SiHBr → SiH⁺ + Br + 2 e⁻", "ωB97M-V": 11.48, "PBE0-D3(BJ)": 11.83, "r²SCAN-D4": 11.98, "B2GP-PLYP-D3(BJ)": 11.56, "CCSD(T)": 11.61}, {"member": "e⁻ + SiHBr2 → SiHBr⁺ + Br + 2 e⁻", "ωB97M-V": 11.48, "PBE0-D3(BJ)": 11.71, "r²SCAN-D4": 11.76, "B2GP-PLYP-D3(BJ)": 11.56, "CCSD(T)": 11.59}, {"member": "e⁻ + SiHBr3 → SiHBr2⁺ + Br + 2 e⁻", "ωB97M-V": 11.41, "PBE0-D3(BJ)": 11.52, "r²SCAN-D4": 11.54, "B2GP-PLYP-D3(BJ)": 11.42, "CCSD(T)": 11.47}], "agreement": {"margin": 0.05, "all methods": {"on_each_member's_sign": {"agree": 3, "disagree": 0}, "on_each_pair's_order": {"agree": 2, "disagree": 0, "too_close_to_tell": 1}}, "PBE0-D3(BJ) against ωB97M-V": {"on_each_member's_sign": {"agree": 3, "disagree": 0}, "on_each_pair's_order": {"agree": 2, "disagree": 0, "too_close_to_tell": 1}, "mean_difference": 0.23, "mean_absolute_difference_as_percent_of_the_mean_size": 2.0, "mean_absolute_difference_in_changes_between_members_as_percent_of_their_mean_size": null}, "r²SCAN-D4 against ωB97M-V": {"on_each_member's_sign": {"agree": 3, "disagree": 0}, "on_each_pair's_order": {"agree": 2, "disagree": 0, "too_close_to_tell": 1}, "mean_difference": 0.303, "mean_absolute_difference_as_percent_of_the_mean_size": 2.6, "mean_absolute_difference_in_changes_between_members_as_percent_of_their_mean_size": null}, "B2GP-PLYP-D3(BJ) against ωB97M-V": {"on_each_member's_sign": {"agree": 3, "disagree": 0}, "on_each_pair's_order": {"agree": 2, "disagree": 0, "too_close_to_tell": 1}, "mean_difference": 0.0567, "mean_absolute_difference_as_percent_of_the_mean_size": 0.5, "mean_absolute_difference_in_changes_between_members_as_percent_of_their_mean_size": null}, "CCSD(T) against ωB97M-V": {"on_each_member's_sign": {"agree": 3, "disagree": 0}, "on_each_pair's_order": {"agree": 2, "disagree": 0, "too_close_to_tell": 1}, "mean_difference": 0.1, "mean_absolute_difference_as_percent_of_the_mean_size": 0.9, "mean_absolute_difference_in_changes_between_members_as_percent_of_their_mean_size": null}}}, {"quantity": "the threshold at 0 K of dissociative attachment, with the electron on what remains, in eV", "methods_and_checks": ["A threshold is the least energy that an electron has to bring for the parts at rest, with no barrier or resonance calculated, and a negative one means that the step gives out energy. Single points in PySCF, in a triple-zeta basis with diffuse functions (quadruple zeta for CCSD(T)), on ωB97X-D3(BJ) structures, with a shared spin–orbit shift and, unless the value is vertical, zero-point energy. A member may never have been made. Each ion has the lowest form that any start reached. Other isomers weren't searched for, and may lie lower. Thresholds of attachment aren't checked against measurements."], "members": [{"member": "e⁻ + SiHBr → SiH⁻ + Br", "ωB97M-V": 2.62, "PBE0-D3(BJ)": 2.4, "r²SCAN-D4": 2.32, "B2GP-PLYP-D3(BJ)": 2.55, "CCSD(T)": 2.45}, {"member": "e⁻ + SiHBr2 → SiHBr⁻ + Br", "ωB97M-V": 1.27, "PBE0-D3(BJ)": 1.43, "r²SCAN-D4": 1.5, "B2GP-PLYP-D3(BJ)": 1.42, "CCSD(T)": 1.27}, {"member": "e⁻ + SiHBr3 → SiHBr2⁻ + Br", "ωB97M-V": 1.22, "PBE0-D3(BJ)": 1.36, "r²SCAN-D4": 1.43, "B2GP-PLYP-D3(BJ)": 1.35, "CCSD(T)": 1.28}], "agreement": {"margin": 0.05, "all methods": {"on_each_member's_sign": {"agree": 3, "disagree": 0}, "on_each_pair's_order": {"agree": 2, "disagree": 0, "too_close_to_tell": 1}}, "PBE0-D3(BJ) against ωB97M-V": {"on_each_member's_sign": {"agree": 3, "disagree": 0}, "on_each_pair's_order": {"agree": 2, "disagree": 0, "too_close_to_tell": 1}, "mean_difference": 0.0267, "mean_absolute_difference_as_percent_of_the_mean_size": 10.2, "mean_absolute_difference_in_changes_between_members_as_percent_of_their_mean_size": 27.1}, "r²SCAN-D4 against ωB97M-V": {"on_each_member's_sign": {"agree": 3, "disagree": 0}, "on_each_pair's_order": {"agree": 2, "disagree": 0, "too_close_to_tell": 1}, "mean_difference": 0.0467, "mean_absolute_difference_as_percent_of_the_mean_size": 14.5, "mean_absolute_difference_in_changes_between_members_as_percent_of_their_mean_size": 37.9}, "B2GP-PLYP-D3(BJ) against ωB97M-V": {"on_each_member's_sign": {"agree": 3, "disagree": 0}, "on_each_pair's_order": {"agree": 2, "disagree": 0, "too_close_to_tell": 1}, "mean_difference": 0.07, "mean_absolute_difference_as_percent_of_the_mean_size": 6.8, "mean_absolute_difference_in_changes_between_members_as_percent_of_their_mean_size": 15.7}, "CCSD(T) against ωB97M-V": {"on_each_member's_sign": {"agree": 3, "disagree": 0}, "on_each_pair's_order": {"agree": 2, "disagree": 0, "too_close_to_tell": 1}, "mean_difference": -0.0367, "mean_absolute_difference_as_percent_of_the_mean_size": 4.5, "mean_absolute_difference_in_changes_between_members_as_percent_of_their_mean_size": 16.4}}}]}